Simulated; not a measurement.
{"formula": "Ni3Pd2AuSe8", "space_group": "R3m", "property": "magnetic moments under pressure", "method": {"name": "r²SCAN, from cells of slightly less and more volume with the shape and atoms relaxed, at 0 K", "program": "dft", "known_error": "In our tests of r²SCAN on three strongly magnetic metals, the net moment's fall with pressure was within 12% of the measured one in two of them, but three times too small in YFe₂, and in 29 crystals whose d ln m/d ln V was 1 or more, another meta-GGA found no magnetic order in half, and typically differed by a factor of two in the rest."}, "notes": ["The values leave out spin–orbit coupling.", "The remaining notes are on the crystal's structure and ground state.", "Without a U, r²SCAN can turn an insulating sulfide or selenide with moments into a metal, as r²SCAN did GaV₄S₈ in our tests, though most such metals had no gap in HSE06 either."], "caution": "The crystal's structure or ground state is in some doubt; see the notes after the results.", "values": {"log_moment_slope_with_log_volume": 5.14, "hydrostatic_bulk_modulus_GPa": 91.4}, "structure": {"cell": {"a": 7.225, "c": 18.318}, "sites": [["Ni", "9b", 0.1652, 0.8348, 0], ["Pd", "3a", 0, 0, 0.166], ["Pd", "3a", 0, 0, 0.7955], ["Au", "3a", 0, 0, 0.5345], ["Se", "3a", 0, 0, 0.3988], ["Se", "3a", 0, 0, 0.9311], ["Se", "9b", 0.1494, 0.8506, 0.2585], ["Se", "9b", 0.1813, 0.8187, 0.7421]], "relaxed_in": "r²SCAN", "starting_structure": "a calculated one from the Alexandria database"}, "ground_state": {"method": "r²SCAN", "program": "dft", "energy_above_hull_meV_per_atom": 34, "magnetic_order": "ferromagnetic", "kind_of_order_is_decided_in_this_method": false}, "notes_on_the_results": {"notes": ["With 2% less and more volume (steps of 0.02 in ln V), and the shape and atoms relaxed, in the same magnetic order, the pressure changes by +1.93 and −1.73 GPa, which is a bulk modulus of 91.4 GPa. Each 1% of volume changes a by 0.38% and c by 0.25%.", "The integral of the spin density's size, which is 0.14 μB per atom, changes by −9.55% when squeezed and by +11.03% when stretched, so d ln m/d ln V is 5.14. The net moment changes by −0.072 and +0.085 μB per formula unit.", "The remaining notes are on the crystal's structure and ground state.", "The magnetic order is undecided, since the lowest states are too close to rank with confidence. DFT often gives a metal weak moments that the real one lacks, so this one's may not be real."]}, "run_times": {"this_property": ["r²SCAN relaxation in a fixed cell, 7 runs (14 atoms, 7×7×7 k-mesh, spin-polarised): from 58 s (1 step) to 2.3 min (4 steps) on 16 vCPUs (Intel Xeon), summing to 10 min."]}}